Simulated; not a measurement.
{"formula": "Cs2PdC2", "space_group": "P-3m1", "property": "band gap", "method": {"name": "HSE06, without phonons or spin–orbit coupling, but for the values that name the coupling", "program": "dft", "known_error": "In our tests on nine compounds of Pd, Pt or Ir without moments, none an oxide, fluoride or chloride, HSE06 missed the measured gap by 0.3 eV on average, either way."}, "values": {"band_gap_eV": 2.59, "gap_type": "indirect, but nearly direct", "valence_top_at": "L", "conduction_bottom_at": "A", "least_direct_gap_eV": 2.6, "least_direct_gap_at": "L", "band_gap_with_spin_orbit_eV": 2.49}, "structure": {"cell": {"a": 5.678, "c": 5.279}, "sites": [["Cs", "2d", "1/3", "2/3", 0.2758], ["Pd", "1a", 0, 0, 0], ["C", "2c", 0, 0, 0.3804]], "relaxed_in": "r²SCAN", "starting_structure": "a measured one from the Crystallography Open Database"}, "ground_state": {"method": "r²SCAN", "program": "dft", "energy_above_hull_meV_per_atom": 0, "band_gap_eV": 1.89, "magnetic_order": "none"}, "notes_on_the_results": {"notes": ["The gap with spin–orbit coupling is HSE06's, less the 0.10 eV that the coupling takes from the gap in r²SCAN on this structure."]}, "run_times": {"this_property": ["HSE06 single point with band energies (5 atoms, 80 k-points, bands at 10 k-points): 9 s on 16 vCPUs (AMD EPYC).", "r²SCAN+SOC single point with band energies (5 atoms, 80 k-points, with a search for the band edges over many further k-points): 6 s on 16 vCPUs (AMD EPYC).", "Together these used 4.0 vCPU-minutes.", "Of these, the runs added for a study of the band edges with spin–orbit coupling (methods run: r²SCAN+SOC) used 96 vCPU-seconds.", "A calculation may also rest on runs that weren't added for it."]}}